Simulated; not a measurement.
{"formula": "Ag2MgSiSe3S", "space_group": "Cm", "property": "relaxed structure and formation energy", "method": {"name": "r²SCAN", "program": "dft", "known_error": "On compounds other than oxides and halides in our tests, it missed measured formation enthalpies by 0.06 eV per atom and volumes by 1.6% on average. Its competing phases and elements may have used any of our builds. Put on one zero, their energies agreed within 0.13 meV per atom in nine of ten, but about one magnetic run in fifty ended in another state."}, "notes": ["A learned potential took the relaxation's first steps, and DFT finished it. No distortion of lower symmetry was looked for, except any that an order of spins or orbitals brings, so the crystal may be unstable against one.", "The hull is built from a list of measured and predicted phases of these elements, in the same method. Most of those were relaxed by a learned potential and then loosely by DFT, which in a few left the potential's cell as it was.", "In our tests the cohesive energies of 22 transition metals missed by 0.4 eV per atom on average, and a compound carries its elements' errors in proportion.", "A label such as Se1 counts that element's sites, in the structure's order.", "The formation energy is relative to fcc Ag, hcp Mg, diamond Si, trigonal Se and orthorhombic S₈.", "Our list of phases has no other structure of this formula, so none was compared.", "r²SCAN puts Cu's and Ag's filled d levels too high, so such a compound's gap is typically 0.6 to 1.1 eV too narrow, and can close."], "structure": {"cell": {"a": 7.998, "b": 8.095, "c": 7.183, "beta": 123.52}, "sites": [["Ag", "4b", 0, 0.2327, 0], ["Mg", "2a", 0.4898, 0, 0.482], ["Si", "2a", 1.0006, 0, 0.4858], ["Se", "2a", 0.6573, 0, 0.2548], ["Se", "4b", 0.1082, 0.2273, 0.7121], ["S", "2a", 0.1167, 0, 0.2787]], "relaxed_in": "r²SCAN", "before_relaxation": {"source": "a calculated one from the Open Quantum Materials Database", "space_group": "Cm", "cell": {"a": 8.089, "b": 8.197, "c": 7.227, "beta": 123.68}, "sites": [["Ag", "4b", 0, 0.2365, 0], ["Mg", "2a", 0.4849, 0, 0.4807], ["Si", "2a", 0.9996, 0, 0.4853], ["Se", "2a", 0.6558, 0, 0.2561], ["Se", "4b", 0.1081, 0.2273, 0.7124], ["S", "2a", 0.1122, 0, 0.2746]]}}, "values": {"formation_energy_eV_per_atom": -0.64, "energy_above_hull_meV_per_atom": 54, "cohesive_energy_eV_per_atom": 3.47, "band_gap_eV": 1.36, "gap_is_direct": false, "least_direct_gap_eV": 1.44, "density_g_per_cm3": 4.6, "volume_Å3_per_atom": 24.23, "magnetic_order": "none", "dimensions_of_bonding": 3, "is_polar": true, "nearest_neighbours_Å": {"Si–S": 2.15, "Si–Se": 2.29, "Mg–S": 2.49, "Ag–S": 2.52}, "neighbours": {"Ag": "1 S at 2.52 Å and 3 Se (2 at 2.65 and 1 at 2.66 Å) [AgSSe₃ tetrahedron, angles 99 to 118°]", "Mg": "1 S at 2.49 Å and 3 Se (2 at 2.60 and 1 at 2.62 Å) [MgSSe₃ tetrahedron, angles 105 to 120°]", "Si": "1 S at 2.15 Å and 3 Se at 2.29 Å [SiSSe₃ tetrahedron]", "Se1": "1 Si at 2.29 Å, 1 Mg at 2.62 Å and 2 Ag at 2.66 Å", "Se2": "1 Si at 2.29 Å, 1 Mg at 2.60 Å and 2 Ag at 2.65 Å", "S": "1 Si at 2.15 Å, 1 Mg at 2.49 Å and 2 Ag at 2.52 Å"}, "shortest_distances_of_other_pairs_Å": {"Ag–Ag": 3.77, "Mg–Si": 3.93, "Ag–Si": 3.96, "Ag–Mg": 3.99}, "lowest_mixture_of_other_formulas": [{"formula": "Ag8SiSe6", "space_group": "Pmn2_1", "share_of_atoms": 0.469, "formation_energy_eV_per_atom": -0.249, "structure_is_from": "Alexandria"}, {"formula": "Mg2SiS4", "space_group": "Pnma", "share_of_atoms": 0.219, "formation_energy_eV_per_atom": -1.327, "structure_is_from": "the Materials Project"}, {"formula": "Mg2SiSe4", "space_group": "Pnma", "share_of_atoms": 0.219, "formation_energy_eV_per_atom": -1.085, "structure_is_from": "the Materials Project"}, {"formula": "SiSe2", "space_group": "P2_1/c", "share_of_atoms": 0.094, "formation_energy_eV_per_atom": -0.526, "structure_is_by_analogy": true}], "energy_above_that_mixture_meV_per_atom": 54}, "notes_on_the_results": {"notes": ["Through its 3 Se and 1 S, Ag shares corners with 4 Ag (Ag–S/Se–Ag 97 to 109°), 4 Mg and 4 Si. Through its 3 Se and 1 S, Mg shares corners with 8 Ag and 4 Si. Through its 3 Se and 1 S, Si shares corners with 8 Ag and 4 Mg.", "The SiSe₂ in the mixture lies 9 meV per atom below a measured form, which is in space group Ibam (COD 2107125).", "No moments survive from a start with parallel spins.", "The band gap is indirect, from the zone-boundary point k = (1, 0, −0.5) to Γ. The least direct gap lies at Γ. Here k is in the reciprocal axes of the conventional cell."]}, "run_times": {"relaxation_and_ground_state": ["The learned potential PET-MAD, first guess at the structure, which DFT may not use (8 atoms): 12 s on 4 vCPUs (Intel Xeon).", "r²SCAN single point, 2 runs (8 atoms): 11 s (60 k-points, spin-polarised) and 14 s (200 k-points) on 4 vCPUs (AMD EPYC).", "r²SCAN relaxation (8 atoms, 60 k-points, 6 steps): 25 s on 4 vCPUs (AMD EPYC).", "r²SCAN single point with band energies, 2 runs (8 atoms, 60 k-points): 8 s (bands at 10 k-points) and 15 s (bands at 105 k-points) on 4 vCPUs (AMD EPYC).", "Together these used 5.7 vCPU-minutes."]}}